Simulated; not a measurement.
{"property": "capture of carriers at a defect's level", "host": "monoclinic HfO₂", "formula": "HfO2", "space_group": "P2_1/c", "defect": "Sn on a site of Hf next to an interstitial N", "symbol": "Sn_Hf–N_i", "level": "(+1/0)", "method": "Every value is calculated by DFT, and not measured, in our plane-wave PAW DFT code. Each is under its method's name: the screened hybrid HSE06; DD-r²SCAN, which is r²SCAN with a share of 1/ε∞ = 0.22 of unscreened exact exchange; the middle-range hybrid HISS; or plain r²SCAN, whose gap is too narrow. The cell has 144 sites, on r²SCAN's lattice, with one mean-value k-point and smooth cutoffs centred on 510 eV (HSE06 and HISS) and 540 eV (DD-r²SCAN and r²SCAN). Each charge's start came from a search of many sites, shapes and spins in r²SCAN and HSE06, on an earlier build. HSE06 relaxed those starts. To find two states that a downhill path joins, one charge's structure is then given the other charge and relaxed. Each method relaxed both states at those spins, and followed each along the line through the minima, with closed shells kept unpolarised. Lower electronic states were searched for at both minima's structures, and not at the other points. The points take a looser SCF tolerance than the default, which moved a test's energy by under 0.2 meV. Where the carrier leaves its orbital on the defect, the difference of the two curves is extended as a straight line. Levels have Kumagai and Oba's correction (Phys. Rev. B 89, 195205), and count from that method's own band edges. The ions beyond the cell are added, as a second vibration that a point charge displaces, to the relaxation energies, Huang–Rhys factors, light, barriers and cross-sections. Cross-sections follow Alkauskas, Yan and Van de Walle (Phys. Rev. B 90, 075202), on each method's anharmonic curves. All take HSE06's electron–phonon coupling with the bands within 26 meV of the edge, uncorrected for the cell's charge, and a point charge's Sommerfeld factor at HSE06's harmonic mean mass. That analysis is by our own code. There is no spin–orbit coupling, dispersion term, vibrational entropy or narrowing of the gap by vibrations.", "lab_check": {"result": "This kind missed most of the marks that were set before it was compared with measurements. Only its levels passed. The figures are HSE06's, mostly for Si, Ge and GaN, and no gate oxide or silicon nitride was checked.", "levels": "Passed in HSE06 and DD-r²SCAN, and missed in the other two. 55 of 57 were found, and missed by 0.13 eV on average (10% of the gap), and by up to 0.67. DD-r²SCAN's missed by 0.13, HISS's by 0.18 and r²SCAN's by 0.28. Differences within a host missed by 0.14 eV, which is 90% of their mean size, though those over 0.2 eV had the right sign in 93% of pairs. The only three in oxides (Ga₂O₃ and ZnO) were all about 0.4 eV too shallow (34 to 71% of their depth). HSE06's gaps of GaN and AlN are 8% too narrow, and the other hybrids' 5 to 16% too wide. Oxides' gaps may be further off.", "relaxation_energies": "Missed. 20 were too large by 0.17 eV on average (53% of the measured mean), as an offset and not a factor, and the other hybrids' were larger still. In GaN about 0.07 eV of that comes from how the measured ones are defined. Changes within a host were good to 28%, and those over 0.1 eV had the right sign in 96% of pairs. Ten phonon energies were 37% too low, largely as they leave out the ions beyond the cell.", "light": "Missed. All 16 energies were too low, by 0.45 eV on average (17%; DD-r²SCAN's missed by 12% and HISS's by 11%) and by up to 1.3 in ZnO, though changes over 0.2 eV within a host all had the right sign. Ten widths in GaN were within 11% on average, but their order was unreliable.", "cross_sections": "Missed badly. 30 of 44 got a value. The 16 that release under three times their relaxation energy were off by a median factor of 10, and by up to 10⁵. The other 14 were off by a median factor of about 6,000, and by up to 10¹⁰ or more, nearly all too low, as were all 7 at attractive centres.", "barriers": "Missed. The cross-sections' own had a value for only 11, which missed by 0.02 eV on average, or as much as their size. Of the 16 classical barriers on the curves, 8 were under 0.1 eV, and the rest were 0.12 to 2.3 eV. So a high barrier or a small cross-section here doesn't show that the real capture is slow."}, "known_error": "A random sample, of 69 levels of 25 defects, was repeated in HSE06 in a cell about twice as large, at one k-point. In gaps over 2 eV the levels moved by 0.3% of the gap on average, the relaxation energies by 1.5% of their mean and the barriers by 5% of theirs. In narrower gaps those were 1.3%, 7% and 27%, the last mostly in a few cases. Cross-sections typically moved under twofold, but at worst by over 10⁵ (in Ge). By the later, fuller set of those repeats, about one in nine distances between the minima, and one in seven Huang–Rhys factors, moved by 10% or more. Searching 26 crossings in all coordinates changed their barriers by about 20% of their mean, and lowered 5 by over 0.1 eV. In a small cell, VASP's HSE06 repeated 172 sums of the two relaxation energies to 0.3% of their mean in the wider gaps, and to 0.5% in the narrower. In one more it ended in another electronic state, and was 55% higher. A barrier that rests on an extended curve is rough. Searching 61 defects again, with three times the random moves, found a lower state at 7 of their 183 stable charges (4%).", "definitions": "Q is the mass-weighted distance along the straight line from the higher charge's minimum (x = 0) to the lower's (x = 1). A charge's relaxation energy is its energy at the other's structure above its own minimum. Its phonon energy is from the cell's curvature along Q about that minimum, and its Huang–Rhys factor counts the phonons in its relaxation. A barrier on the curves is the least classical energy at which the two states meet, with the carrier at its band's edge. Tunnelling or a crossing off the line can make a real activation energy far lower, and a repulsive centre's field adds to it. Marcus's is (released − λ)²/4λ, for the mean relaxation energy λ, where the two are within twofold. A capture is inverted if it releases more than the final charge's relaxation energy. Light's energies are vertical ones, between the level and that band's edge. They're given where they lie in the gap and both charges keep the carrier on the defect, and don't show that it glows. A width is at half height, for a Gaussian. It takes one vibration along the line for all those in the cell, and so is narrower than they would give wherever soft and stiff ones both take part. A cross-section is for direct capture by many phonons alone, into one final structure, and is the coefficient over √(3kT/m), with the density-of-states mass. It leaves out capture through excited or hydrogen-like states, other vibrations, Auger capture and light, so a real one can be far larger. The carrier is taken to be in its band, though many oxides trap holes by themselves. A host's atom between the sites, with an empty site beside it, has sometimes just swung aside by about 1 Å, with its bonds whole. A small v is a vacancy.", "notes_with_values_in_HSE06_unless_they_name_another_method": ["In this host HSE06 traps a hole with no defect, about 0.11 eV from its band's edge. So a defect binds one only by as much as its level is deeper than that.", "Some of these results are doubtful; see the notes after them."], "band_gap_eV": {"HSE06": 5.72, "DD-r²SCAN": 6.58, "HISS": 6.58, "r²SCAN": 4.59}, "level_above_valence_band_eV": {"HSE06": 1.45, "DD-r²SCAN": 1.75, "HISS": 1.98, "r²SCAN": 0.75}, "distance_between_the_minima_u½Å": {"HSE06": 3.06, "DD-r²SCAN": 3.06, "HISS": 4.62, "r²SCAN": 2.81}, "longest_move_of_an_atom_Å": {"HSE06": 0.17, "DD-r²SCAN": 0.16, "HISS": 0.4, "r²SCAN": 0.17}, "part_of_each_relaxation_energy_from_ions_beyond_the_cell_eV": 0.28, "states": [{"charge": 1, "net_spin_μB": 0, "structure_in_HSE06": "One O lies between the sites, with 1 N at 1.21 Å, 2 Hf at 2.24 to 2.54 Å, 6 O at 2.39 to 2.87 Å and 1 Sn at 2.72 Å. One Sn lies 0.38 Å from a 7-fold site of Hf, with 6 O at 2.02 to 2.56 Å and 1 N at 2.12 Å. One N lies 0.38 Å from a 3-fold site of O, with 1 O at 1.21 Å, 1 Sn at 2.12 Å and 2 Hf at 2.33 to 2.66 Å.", "relaxation_energy_eV": {"HSE06": 1.2, "DD-r²SCAN": 1.26, "HISS": 1.49, "r²SCAN": 0.9}, "phonon_energy_meV": {"HSE06": 30, "DD-r²SCAN": 31, "HISS": 24, "r²SCAN": 28}, "Huang_Rhys_factor": {"HSE06": 34.0, "DD-r²SCAN": 35.0, "HISS": 53.0, "r²SCAN": 26.0}}, {"charge": 0, "net_spin_μB": 1, "structure_in_HSE06": "One O lies between the sites, with 1 N at 1.31 Å, 2 Hf at 2.15 to 2.48 Å, 4 O at 2.41 to 2.64 Å and 1 Sn at 2.69 Å. One Sn lies 0.31 Å from a 7-fold site of Hf, with 5 O at 2.01 to 2.14 Å and 1 N at 2.08 Å. One N lies on a 3-fold site of O, with 1 O at 1.31 Å, 1 Sn at 2.08 Å and 2 Hf at 2.25 to 2.41 Å.", "relaxation_energy_eV": {"HSE06": 1.33, "DD-r²SCAN": 1.38, "HISS": 1.78, "r²SCAN": 1.12}, "phonon_energy_meV": {"HSE06": 30, "DD-r²SCAN": 31, "HISS": 30, "r²SCAN": 30}, "Huang_Rhys_factor": {"HSE06": 38.0, "DD-r²SCAN": 39.0, "HISS": 54.0, "r²SCAN": 32.0}}], "electron_capture": {"reaction": "Sn_Hf–N_i(+1) + e⁻ → Sn_Hf–N_i(0)", "centre": "attractive", "energy_released_eV": {"HSE06": 4.27, "DD-r²SCAN": 4.83, "HISS": 4.6, "r²SCAN": 3.83}, "Marcus's_barrier_eV": {"HSE06": 1.79, "DD-r²SCAN": 2.34, "HISS": 1.34, "r²SCAN": 1.96}, "emitted_light_eV": {"HSE06": 2.94, "DD-r²SCAN": 3.45, "HISS": 2.81, "r²SCAN": 2.71}, "its_width_at_0_K_eV": {"HSE06": 0.56, "DD-r²SCAN": 0.57, "HISS": 0.54, "r²SCAN": 0.53}, "absorbed_light_that_frees_the_carrier_eV": {"HSE06": 5.48, "DD-r²SCAN": 6.08, "HISS": 6.08}, "doubts_on_the_cross_section": "In HSE06 the capture releases over three times its relaxation energy, where one vibration gives far too little, and other routes usually take over. An attractive centre often captures much faster through its hydrogen-like states.", "direct_multiphonon_cross_section_at_300_K_cm²": {"HSE06": "under 1e-24", "DD-r²SCAN": "under 1e-24", "r²SCAN": "under 1e-24"}, "in_HSE06": {"coupling_eV_per_u½Å": 0.019, "coupling_taken_at": "Sn_Hf–N_i(0)", "Sommerfeld_factor_at_300_K": 10.0}}, "hole_capture": {"reaction": "Sn_Hf–N_i(0) + h⁺ → Sn_Hf–N_i(+1)", "centre": "neutral", "energy_released_eV": {"HSE06": 1.45, "DD-r²SCAN": 1.75, "HISS": 1.98, "r²SCAN": 0.75}, "barrier_on_the_curves_eV": {"HSE06": 0.02, "DD-r²SCAN": 0.06, "HISS": 0.08, "r²SCAN": 0.01}, "Marcus's_barrier_eV": {"HSE06": 0.01, "DD-r²SCAN": 0.04, "HISS": 0.02, "r²SCAN": 0.02}, "emitted_light_eV": {"HSE06": 0.24, "DD-r²SCAN": 0.5, "HISS": 0.49}, "absorbed_light_that_frees_the_carrier_eV": {"HSE06": 2.78, "DD-r²SCAN": 3.13, "HISS": 3.76, "r²SCAN": 1.88}, "direct_multiphonon_cross_section_at_300_K_cm²": {"HSE06": 1.5e-15, "DD-r²SCAN": 4.5e-16, "r²SCAN": 1.5e-15}, "its_range_among_the_hybrids_in_decades": 0.5, "in_HSE06": {"coupling_eV_per_u½Å": 0.0076, "coupling_taken_at": "Sn_Hf–N_i(+1)", "Sommerfeld_factor_at_300_K": 1.0, "coefficient_at_300_K_cm³_per_s": 9.8e-09, "cross_section_cm²": {"150 K": 2e-15, "450 K": 1.2e-15}, "its_activation_energy_near_300_K_eV": -0.01}}, "agreement_between_methods": {"the_level_lies": {"in the gap's lower half": "HSE06, DD-r²SCAN, HISS and r²SCAN"}, "the_lower_barrier_on_the_curves_is": {"the hole's": "HSE06, DD-r²SCAN, HISS and r²SCAN"}, "the_electron's_capture_is": {"inverted": "HSE06, DD-r²SCAN, HISS and r²SCAN"}, "the_hole's_capture_is": {"inverted": "HSE06, DD-r²SCAN and HISS", "not inverted": "r²SCAN"}, "range_of_λ_among_the_hybrids_as_percent_of_its_mean": 26}, "atoms_in_HSE06": {"orbital_that_takes_the_carrier": "By Löwdin's projections at x = 0.5 and one k-point, which can make like atoms differ, it has 46% on N1 (mostly p) and 32% on O1 (mostly p), and 1% on the half of the atoms that is furthest from the defect.", "bonds_and_near_distances_that_change_most_Å_from_+1_to_0": ["Hf3–N1 2.657 → 2.411", "O1–N1 1.213 → 1.312", "O8–Sn1 2.560 → 2.652", "Hf1–O1 2.242 → 2.152", "Hf1–N1 2.332 → 2.248", "Hf1–O10 2.063 → 2.140"], "columns": "atom | place at x = 0, in Å from the defect's middle | move to x = 1, in Å | moments at x = 0 and 1, in μB | Bader charges likewise", "nearest_atoms": ["O1 | 0.38 1.08 0.41 | -0.08 0.09 -0.06 | 0.00 0.35 | -0.57 -0.71", "Sn1 | -0.81 -1.35 0.09 | 0.07 0.04 -0.03 | 0.00 0.01 | 2.56 2.55", "N1 | 0.43 0.27 -0.50 | -0.06 0.04 -0.15 | 0.00 0.47 | -0.17 -0.59", "O2 | 1.05 -2.10 0.19 | 0.00 -0.11 0.05 | 0.00 0.02 | -1.33 -1.35", "O3 | -1.86 -2.71 1.14 | 0.03 0.03 -0.02 | 0.00 0.00 | -1.39 -1.39", "O4 | -1.41 -2.50 -1.47 | 0.02 0.01 -0.01 | 0.00 0.00 | -1.38 -1.38", "O5 | -2.25 -0.01 0.82 | 0.00 0.00 -0.01 | 0.00 0.00 | -1.38 -1.39", "O6 | -0.08 -0.66 2.00 | 0.02 0.00 -0.02 | 0.00 0.00 | -1.34 -1.34", "Hf1 | 2.33 1.64 -0.55 | -0.11 -0.04 0.02 | 0.00 0.03 | 2.73 2.73", "O7 | 1.18 3.30 0.05 | 0.04 0.07 -0.01 | 0.00 0.00 | -1.34 -1.35", "Hf2 | -1.09 1.08 2.48 | 0.04 0.01 -0.06 | 0.00 0.00 | 2.77 2.77", "O8 | -1.73 0.08 -1.82 | -0.15 0.01 -0.06 | 0.00 0.02 | -1.37 -1.38", "O9 | 0.62 2.17 2.73 | 0.01 0.02 0.00 | 0.00 0.00 | -1.36 -1.36", "Hf3 | -0.32 1.18 -2.88 | -0.01 -0.05 0.07 | 0.00 0.05 | 2.74 2.74", "O10 | 3.80 2.69 -1.53 | -0.03 -0.02 0.01 | 0.00 0.00 | -1.40 -1.41"]}, "curves_in_HSE06": {"columns": "x | Q in u½Å | the cell's energy in eV above its own minimum, of Sn_Hf–N_i(+1) | of Sn_Hf–N_i(0). Brackets mark a point that the curve leaves out, as one charge's electrons are changing their state there or before it, and a dash one that wasn't obtained.", "points": ["-1.47 | -4.52 | 2.616 | 6.613", "-1.10 | -3.38 | 1.414 | 4.738", "-0.74 | -2.27 | 0.614 | 3.212", "-0.38 | -1.15 | 0.152 | 1.988", "0.00 | 0.00 | 0.000 | 1.045", "0.25 | 0.77 | 0.063 | 0.586", "0.50 | 1.53 | 0.245 | 0.260", "0.75 | 2.30 | 0.535 | 0.065", "1.00 | 3.06 | 0.919 | 0.000", "1.37 | 4.19 | 1.623 | 0.140", "1.76 | 5.39 | 2.498 | 0.602", "2.16 | 6.61 | (3.435) | 1.403", "2.57 | 7.87 | – | 2.600"]}, "host_crystal": {"primitive_cell_Å": ["5.1136 0.0000 -0.0068", "0.0000 5.1816 0.0000", "-0.8647 0.0000 5.2237"], "supercell_matrix": [[-1, 2, -1], [1, 2, 1], [2, -1, -1]], "nearest_image_Å": 12.4, "means_over_directions_in_r²SCAN": {"optical_permittivity": 4.55, "static_permittivity": 17.6, "mean_longitudinal_optical_phonon_meV": 83}, "masses_of_one_band_and_valley_in_HSE06": {"electron": {"density_of_states": 1.6, "harmonic_mean": 1.3}, "hole": {"density_of_states": 3.1, "harmonic_mean": 2.7}}}, "notes_on_the_results": {"notes_with_values_in_HSE06_unless_they_name_another_method": ["This Sn_Hf–N_i(+1) lies 0.93 eV above the lowest that was found at that charge, and so is metastable. The level between the two charges' lowest states is at 2.37 eV from the valence band's edge.", "At its own structure Sn_Hf–N_i(+1) has a lower electronic state than the one whose values are given: by 0.04 eV in HSE06 (net spin 0 μB), 0.11 eV in DD-r²SCAN (net spin 0 μB), 0.02 eV in HISS (net spin 0 μB) and 0.05 eV in r²SCAN (net spin 0 μB).", "At the other charge's structure Sn_Hf–N_i(+1) has a lower electronic state than the one whose values are given: by 0.17 eV in HSE06 (net spin 2 μB), 0.30 eV in DD-r²SCAN (net spin 2 μB), 0.23 eV in HISS (net spin 2 μB) and 0.12 eV in r²SCAN (net spin 2 μB).", "In HISS an atom ended over 0.25 Å from its start, so the values are for another structure than HSE06's."]}, "run_times": ["HSE06 relaxation and search for lower electronic states in our DFT code, 4 runs (145 atoms): 31 to 215 s each on one H100.", "HSE06 in our DFT code: both charges' relaxations, the points of both curves, and the searches for lower electronic states (145 atoms): 458 s on one H100.", "HSE06 relaxation of the perfect supercell, and band edges in the primitive cell, in our DFT code (144 atoms): 19 s on one H200.", "HSE06 electron–phonon couplings with the band edges in our DFT code (145 atoms): 161 s on one H100.", "DD-r²SCAN in our DFT code: both charges' relaxations, the points of both curves, and the searches for lower electronic states (145 atoms): 519 s on one H100.", "DD-r²SCAN relaxation of the perfect supercell, and band edges in the primitive cell, in our DFT code (144 atoms): 17 s on one H200.", "HISS in our DFT code: both charges' relaxations, the points of both curves, and the searches for lower electronic states (145 atoms): 650 s on one H100.", "HISS relaxation of the perfect supercell, and band edges in the primitive cell, in our DFT code (144 atoms): 49 s on one H200.", "r²SCAN in our DFT code: both charges' relaxations, the points of both curves, and the searches for lower electronic states (145 atoms): 2,643 s on 32 vCPUs (Intel Xeon 6975P-C).", "r²SCAN relaxation of the perfect supercell, and band edges in the primitive cell, in our DFT code (144 atoms): 20 s on 32 vCPUs (AMD EPYC)."]}